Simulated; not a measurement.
{"formula": "RhTeBr", "space_group": "P3m1", "property": "refractive index and optical absorption", "method": {"name": "r²SCAN+rVV10 by independent particles, moved to HSE06's gap, without excitons, local fields, phonons or spin–orbit coupling", "program": "dft", "known_error": "In our tests on 54 crystals with direct gaps over 1.2 eV, it missed the refractive index measured below the gap by 3% on average, while Abbe numbers were about a quarter too high, and absorption near the edge was often only half the measured."}, "notes": ["Local fields would lower the index and the absorption most for light polarised perpendicular to its layers. In our tests on four layered semiconductors, that index less the one within the layers was 0.2 to 0.6 too high, so a large birefringence may be half the real one, and a small one many times too small or of the wrong sign. If p, d or f levels of Te form a band edge, spin–orbit coupling mixes them, which can brighten a weak or forbidden transition, though not one that parity forbids.", "The onsets share the error of HSE06's gap. In our tests on 13 compounds of Ru, Rh or Os without moments, to which it gave under 2.3 eV, HSE06's gap was always wider than the measured one, by 0.35 eV on average.", "Coordinates of k are in the reciprocal axes of the conventional cell."], "caution": "Some of these results are doubtful; see the notes after them.", "structure": {"cell": {"a": 3.737, "c": 6.238}, "sites": [["Rh", "1a", 0, 0, 0], ["Te", "1b", "1/3", "2/3", 0.2238], ["Br", "1c", "2/3", "1/3", 0.7497]], "relaxed_in": "r²SCAN+rVV10", "starting_structure": "a calculated one from the Alexandria database"}, "values": {"refractive_index_at_long_wavelengths": 3.16, "electronic_permittivity": 10.0, "refractive_index_at_589_nm": 4.4, "refractive_index_at_589_nm_by_polarisation": {"across c": 4.51, "along c": 4.19}, "birefringence_at_long_wavelengths": 0.469, "birefringence_at_589_nm": 0.327, "abbe_number": null, "onset_of_direct_absorption_at_1_per_μm_eV": 2.04, "onset_above_band_gap_eV": 0.62, "onset_of_direct_absorption_at_10_per_μm_eV": 2.13, "direct_absorption_at_589_nm_per_μm": 7.8, "efficiency_of_an_ideal_solar_cell_0.5_μm_thick_by_direct_absorption_percent": 13.9}, "ground_state": {"method": "r²SCAN+rVV10", "program": "dft", "energy_above_hull_meV_per_atom": 5, "magnetic_order": "none"}, "notes_on_the_results": {"notes": ["Every transition is moved up by 0.65 eV, which makes the least direct gap 2.04 eV, as in HSE06. The band gap in HSE06 is 1.43 eV, and without phonons nothing is absorbed between the two.", "The transition across r²SCAN+rVV10's least direct gap, at a point near k = (0, 0.27, 0.32), is weak: its Kane energy 2|p|²/m is 0.52 eV, as a mean over polarisations (0.05 across c and 1.5 along c). The first transition at that point whose mean Kane energy is 1 eV or more lies 0.83 eV higher. But absorption is strong just above that gap, so the transition across the least direct gap doesn't describe the edge.", "The polarisations' onsets lie close together: their spread, from where one reaches 1 per μm to where all do, is 0.01 eV.", "Up to 9 eV, the mean ε₂, smoothed by 0.1 eV, has peaks of 17 at 3.2 eV, 8.1 at 5.6 eV and 4.9 at 7.1 eV.", "Light of 589 nm lies above the direct gap, so the index there is the real part of a complex one, which we haven't tested and which can change fast with the wavelength. The mean index rises by 0.0511 from 656 to 486 nm, for an Abbe number of 66.6, which doesn't count, since the crystal absorbs at or near those wavelengths.", "Sunlight (AM1.5G) offers 31.8 mA/cm² above the band gap of 1.43 eV, of which a film 500 nm thick on a mirror, with no reflection at its front, absorbs 13.6 by direct transitions. With only the radiative loss of a perfect absorber with that gap, a film's efficiency would be 13.9%. With so indirect a gap a real film also absorbs with a phonon's help, as silicon does, and could be far more efficient.", "Spin–orbit coupling, which is left out, narrows the least direct gap by 0.08 eV, and may move the onsets by as much.", "The remaining notes are on the crystal's structure and ground state.", "The crystal lies 5 meV per atom above another structure of this formula, one built by analogy with a form of RhTeCl, in space group C2/m.", "In our tests on compounds of Rh, Ir, Pd, Pt or Au with oxygen or a halogen, so narrow a gap in r²SCAN+rVV10 was typically 45 to 65% narrower than HSE06's, which may itself be too wide."]}, "run_times": {"this_property": ["HSE06 single point with band energies (3 atoms, 243 k-points, bands at 4 k-points): 23 s on 16 vCPUs (Intel Xeon).", "HSE06 single point (3 atoms, 243 k-points): 8 s on 16 vCPUs (Intel Xeon).", "r²SCAN+rVV10 single point with independent-particle optics (3 atoms, 450 k-points, 40 bands, k·p interpolation between the k-points): 19 s on 4 vCPUs (AMD EPYC).", "r²SCAN+rVV10 single point with independent-particle optics (3 atoms, 450 k-points, 1 k-point for the optics, 11 empty bands): 21 s on 4 vCPUs (Intel Xeon).", "Together these used 11 vCPU-minutes."]}}